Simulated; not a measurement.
{"formula": "Ti3VNi12", "space_group": "P4/mmm", "property": "orbital make-up of the electronic states", "method": {"name": "r²SCAN, with Löwdin's projections of the states", "program": "our DFT code", "known_error": "In our tests on 61 crystals, our DFT code and VASP agreed within 0.05 eV on a centre and 1 point on a share nine times in ten, but another choice of orbitals often changes a share by 10 to 60% of itself, and typically moves a centre by 0.1 eV, or by 0.3 for an early metal's d and 0.7 for a metal's p."}, "notes": ["Our DFT code projects the states on free atoms' orbitals, made orthogonal by Löwdin's method, and our own script averages over energy, so counts and shares are approximate.", "A shell's centre is the mean energy of the middle 80% of its filled states, over all its element's atoms, and its marks are the means around their 10% and 90% points. Its count includes its share of the bonds, so a formally empty shell has one too.", "Energies are from the Fermi level, and states are counted down to −12 eV, or −17 for Ti 3d and V 3d. A shell may have gaps between its marks, so its centre is a mean and needn't be a level. Weight in a distant band can pull a mark far out, and the centre too.", "Densities of states are of both spins, and are converged to about 5%, except beside narrow peaks and in dips. Those at the Fermi level are averaged over about 0.1 eV, so beside a steep edge they take in its tail.", "The rest of the states lies in shells that aren't named, such as most elements' outer s, or in no orbital, as between the atoms. Most metals' empty p shells aren't projected on, so their neighbours' counts and shares take in part of that weight.", "The remaining notes are on the crystal's structure and ground state.", "r²SCAN can give a metal moments that are too large, or that the real one lacks, and can choose the wrong order."], "caution": "The crystal's structure or ground state is in some doubt; see the notes after the results.", "structure": {"cell": {"a": 3.559, "c": 14.282}, "sites": [["Ti", "1a", 0, 0, 0], ["Ti", "2g", 0, 0, 0.2514], ["V", "1b", 0, 0, 0.5], ["Ni", "1c", 0.5, 0.5, 0], ["Ni", "1d", 0.5, 0.5, 0.5], ["Ni", "2h", 0.5, 0.5, 0.2506], ["Ni", "4i", 0, 0.5, 0.1253], ["Ni", "4i", 0, 0.5, 0.3757]], "relaxed_in": "r²SCAN", "starting_structure": "a calculated one from the Alexandria database"}, "values": {"filled_shells": {"Ti 3d": {"electrons_per_atom": 3.0, "centre_eV": -3.28, "lower_mark_eV": -5.1, "upper_mark_eV": -1.4}, "V 3d": {"electrons_per_atom": 3.9, "centre_eV": -2.69, "lower_mark_eV": -4.9, "upper_mark_eV": -0.3}, "Ni 3d": {"electrons_per_atom": 8.8, "centre_eV": -2.6, "lower_mark_eV": -4.3, "upper_mark_eV": -1.2}}, "states_at_the_fermi_level_per_eV_per_atom": 0.27, "mean_states_per_eV_per_atom_in_ranges_from_the_fermi_level": {"−1.5 to 0 eV": 0.88, "−0.3 to 0 eV": 0.22, "0 to 0.3 eV": 0.41, "0 to 1.5 eV": 1.21}, "shares_at_the_fermi_level_percent": {"Ni 3d": 38, "V 3d": 35, "Ti 3d": 10, "the rest": 17}, "states_at_the_fermi_level_per_eV_per_atom_of_its_element": {"Ti 3d": 0.14, "V 3d": 1.54, "Ni 3d": 0.14}}, "ground_state": {"method": "r²SCAN", "program": "our DFT code", "energy_above_hull_meV_per_atom": 34, "magnetic_order": "ferromagnetic", "kind_of_order_is_decided_in_this_method": false}, "notes_on_the_results": {"notes": ["Within 1.5 eV of the Fermi level the density of states, per eV and atom and averaged over about 0.1 eV, is highest (2.57) at +0.65 eV. It stays above half of that from +0.38 to +1.03 eV. Within 1.5 eV of the Fermi level it is lowest (0.20) at −0.40 eV.", "The remaining notes are on the crystal's structure and ground state.", "The magnetic order is undecided, since the lowest states are too close to rank with confidence."]}, "run_times": {"this_property": ["Our DFT code, r²SCAN single point with density of states (16 atoms, 300 k-points, 1,620-point k-mesh for the density of states, spin-polarised): 68 s on 16 vCPUs (AMD EPYC)."]}}